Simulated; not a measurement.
{"formula": "KTlFe2Br8", "space_group": "P-1", "property": "magnetic ordering temperature, exchange couplings and magnons", "method": {"name": "r²SCAN+U+rVV10 (U = 2.5 eV on Fe) fit to collinear orders' energies, with a classical Monte Carlo", "program": "The DFT code and UppASD 6.0.2", "known_error": "On oxides and fluorides with a U it was mostly too low, and came within a quarter of the measured ordering temperature for 7 of 9 in our first test but only 1 of 11 in a second, where it gave 0.1 to 2 times the measured one, and it was far too high for a ferromagnetic iodide."}, "notes": ["The couplings are from the energies of collinear orders, with the relaxed crystal held. 19 runs were made, in cells of up to 48 atoms. The k-meshes have 8 to 16 points.", "The magnons are from linear spin-wave theory without anisotropy.", "The Curie–Weiss temperature is much rougher than an ordering temperature, and can have the wrong sign where couplings compete.", "A coupling's neighbours are the number of such pairs that an atom of its first site has, on average.", "With the same couplings, quantum spins S would have mean-field and Curie–Weiss temperatures (S + 1)/S times as large as these classical ones.", "With a U the couplings and magnons may still be too strong. Classical spins order too low, which can hide that in the temperature.", "The values leave out spin–orbit coupling.", "The remaining notes are on the crystal's structure and ground state.", "In our tests on five chlorides and bromides, the gap in r²SCAN with a U was up to 1.5 eV too narrow.", "r²SCAN+U+rVV10 can choose the wrong magnetic order, or give one to a crystal that really has none."], "values": {"neel_temperature_K": 29, "mean_field_temperature_K": 39, "curie_weiss_temperature_K": -26, "model_keeps_the_order": true, "magnon_bandwidth_meV": 4.7, "fastest_magnon_speed_km_per_s": 2.5, "slowest_magnon_speed_km_per_s": 1.6, "mean_spins_with_what_they_induce_μB": {"Fe": 5.0}, "chief_couplings": [{"pair": "Fe–Fe", "distance_Å": 5.62, "neighbours": 1, "spins": "parallel", "J_meV": 0.3}, {"pair": "Fe–Fe", "distance_Å": 5.64, "neighbours": 1, "spins": "parallel", "J_meV": 0.45}, {"pair": "Fe–Fe", "distance_Å": 6.15, "neighbours": 2, "spins": "parallel", "J_meV": 0.55}, {"pair": "Fe–Fe", "distance_Å": 6.61, "neighbours": 2, "spins": "opposed", "J_meV": -0.46}, {"pair": "Fe–Fe", "distance_Å": 7.37, "neighbours": 2, "spins": "opposed", "J_meV": -0.95}, {"pair": "Fe–Fe", "distance_Å": 7.67, "neighbours": 1, "spins": "opposed", "J_meV": -1.92}, {"pair": "Fe–Fe", "distance_Å": 7.73, "neighbours": 1, "spins": "opposed", "J_meV": -2.59}, {"pair": "Fe–Fe", "distance_Å": 7.78, "neighbours": 1, "spins": "parallel", "J_meV": -0.06}, {"pair": "Fe–Fe", "distance_Å": 7.8, "neighbours": 1, "spins": "parallel", "J_meV": -0.08}, {"pair": "Fe–Fe", "distance_Å": 8.85, "neighbours": 1, "spins": "opposed", "J_meV": -1.03}, {"pair": "Fe–Fe", "distance_Å": 8.9, "neighbours": 1, "spins": "opposed", "J_meV": -0.11}]}, "structure": {"cell": {"a": 6.153, "b": 6.61, "c": 10.972, "alpha": 89.76, "beta": 89.98, "gamma": 70.42}, "sites": [["K", "1a", 0, 0, 0], ["Tl", "1b", 0, 0, 0.5], ["Fe", "2i", 0.4714, 0.4166, 0.2509], ["Br", "2i", 0.1332, 0.629, 0.748], ["Br", "2i", 0.2539, 0.7869, 0.2491], ["Br", "2i", 0.4033, 0.2614, 0.4337], ["Br", "2i", 0.4056, 0.2589, 0.069]], "relaxed_in": "r²SCAN+U+rVV10 (U = 2.5 eV on Fe)", "starting_structure": "a calculated one from the Alexandria database"}, "ground_state": {"method": "r²SCAN+U+rVV10", "program": "dft", "energy_above_hull_meV_per_atom": 39, "magnetic_order": "antiferromagnetic"}, "notes_on_the_results": {"notes": ["They are fitted to E = −Σ J e·e over pairs of unit vectors, so a positive J favours parallel spins. There are 11 couplings, out to 8.9 Å, which take in those of longer bonds. The fit has no separate term for 2 bonds within that reach, the shortest at 8.85 Å, so their couplings are either missing or taken in by others. The fit misses the energies by 0.04 meV per spin, where those energies span 8.5 meV per spin.", "All of one atom's couplings add up to: Fe +10.2 meV. In such a sum each counts as positive where it favours this order. In the model, parallel spins lie 8.5 meV per spin above this order, with the structure held.", "In the model this order is stable against every small turn, so no spiral, canting or other order lies lower.", "The remaining notes are on the crystal's structure and ground state.", "The crystal's relaxation began in space group C2/m with 12 atoms in the primitive cell, and didn't keep that symmetry."]}, "run_times": {"this_property": ["r²SCAN+U+rVV10 single point, 19 runs (spin-polarised): from 14 s (24 atoms, 16 k-points) to 41 s (48 atoms, 8 k-points) on 16 vCPUs (Intel Xeon), summing to 8.9 min.", "UppASD, classical Heisenberg Monte Carlo temperature scan with the model's ground state and spin waves (4 spins and 28 couplings per cell, supercells of some thousands of spins): 20 s on 16 vCPUs (Intel Xeon).", "Together these used 2.5 vCPU-hours."]}}